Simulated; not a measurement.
{"formula": "NdAl3(BO3)4", "space_group": "R32", "property": "refractive index and optical absorption", "method": {"name": "r²SCAN by independent particles, moved to HSE06's gap, without excitons, local fields, phonons or spin–orbit coupling", "program": "our DFT code"}, "notes": ["The 4f electrons of Nd are held in the core, so every transition from or to them is missing, and the real crystal can absorb light below these onsets.", "The onsets share the error of HSE06's gap. In our tests on 19 crystals other than halides to which it gave over 6 eV, HSE06 missed the measured gap, mostly an edge of absorption, by 0.65 eV on average, and was usually too narrow.", "Coordinates of k are in the reciprocal axes of the conventional cell.", "The remaining notes are on the crystal's structure and ground state.", "Nd is calculated as trivalent, with its 4f electrons held in the core, so their moment and levels are left out. Its PAW file is pslibrary's, regenerated with an added f projector that was set by agreement with VASP.", "The gap in r²SCAN is usually too narrow, but the 4f levels that are left out, above all Pr's and Tb's, can really lie inside a wide gap, and make the real one narrower still."], "structure": {"cell": {"a": 9.34, "c": 7.308}, "sites": [["Nd", "3a", 0, 0, 0], ["Al", "9d", 0.4437, 0, 0], ["B", "3b", 0, 0, 0.5], ["B", "9e", 0.5588, 0, 0.5], ["O", "9e", 0.1487, 0, 0.5], ["O", "9e", 0.4101, 0, 0.5], ["O", "18f", 0.0339, 0.8133, 0.1927]], "relaxed_in": "r²SCAN", "starting_structure": "a calculated one from the Materials Project"}, "values": {"refractive_index_at_long_wavelengths": 1.73, "electronic_permittivity": 2.99, "refractive_index_at_589_nm": 1.74, "refractive_index_at_589_nm_by_polarisation": {"across c": 1.76, "along c": 1.7}, "birefringence_at_long_wavelengths": 0.058, "birefringence_at_589_nm": 0.06, "abbe_number": 76, "onset_of_direct_absorption_at_1_per_μm_eV": 7.26, "onset_above_band_gap_eV": 0.13, "onset_of_direct_absorption_at_10_per_μm_eV": 8.14, "direct_absorption_at_589_nm_per_μm": 0, "efficiency_of_an_ideal_solar_cell_0.5_μm_thick_by_direct_absorption_percent": 0.0}, "measured": ["Measured: refractive index 1.72 (huntite, along c).", "Measured: refractive index 1.79 (huntite, in the basal plane)."], "ground_state": {"method": "r²SCAN", "program": "our DFT code", "energy_above_hull_meV_per_atom": 0, "magnetic_order_without_4f_moments": "none"}, "notes_on_the_results": {"notes": ["Every transition is moved up by 1.21 eV, which makes the least direct gap 7.22 eV, as in HSE06. The band gap in HSE06 is 7.13 eV, and without phonons nothing is absorbed between the two.", "The transition across r²SCAN's least direct gap, at a point near k = (0, 0.02, 0.51), is weak: its Kane energy 2|p|²/m is 0.04 eV, as a mean over polarisations (0.00 across c and 0.12 along c). The first transition at that point whose mean Kane energy is 1 eV or more lies 1.59 eV higher.", "The polarisations' onsets lie close together: their spread, from where one reaches 1 per μm to where all do, is 0.01 eV.", "Up to 14 eV, the mean ε₂, smoothed, has a peak of 4.0 at 10.5 eV."], "on_the_method": {"known_error": "We have no test with 4f electrons held in the core, and in our tests on 54 other crystals with direct gaps over 1.2 eV, it missed the refractive index measured below the gap by 3% on average."}}, "run_times": {"this_property": ["Our DFT code, HSE06 single point with band energies (20 atoms, 28 k-points, bands at 4 k-points): 48 s on 16 vCPUs (AMD EPYC).", "Our DFT code, r²SCAN single point with independent-particle optics, 2 runs (20 atoms, 100 k-points): 15 s (1 k-point for the optics, 40 empty bands) and 2.5 min (55 empty bands) on 4 vCPUs (AMD EPYC).", "Together these used 24 vCPU-minutes."]}}